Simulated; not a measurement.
{"formula": "Sc2ZrFe", "space_group": "Imm2", "property": "altermagnetism and spin splitting", "method": {"name": "r²SCAN", "program": "dft", "known_error": "Its classing of a given order agreed with a second analysis for all 137 antiferromagnets in our tests, so it is as sure as the calculated order and structure."}, "notes": ["The remaining notes are on the crystal's structure and ground state.", "r²SCAN puts the magnetic metals Cr, Fe and Co too low in energy beside many of their compounds, so one that has been made can seem unstable, most of all where that element is among its competing phases.", "r²SCAN can give a metal moments that are too large, or that the real one lacks, and can choose the wrong order."], "values": {"is_altermagnet": false, "largest_spin_moment_within_a_sphere_μB": 1.53}, "structure": {"cell": {"a": 3.331, "b": 4.915, "c": 9.756}, "sites": [["Sc", "2a", 0, 0, 0], ["Sc", "2b", 0, 0.5, 0.2033], ["Zr", "2a", 0, 0, 0.4053], ["Fe", "2b", 0, 0.5, 0.7099]], "relaxed_in": "r²SCAN", "starting_structure": "a calculated one from the Alexandria database"}, "ground_state": {"method": "r²SCAN", "program": "dft", "energy_above_hull_meV_per_atom": 123, "magnetic_order": "antiferromagnetic"}, "notes_on_the_results": {"notes": ["In the calculated order, spins are parallel out to 4.91 Å, and opposed in all of the Fe–Fe pairs at 5.71 Å and in none at 5.94 Å. The real crystal's pattern can be another.", "It isn't an altermagnet, since a translation takes one spin's atoms to the other's, which makes the two spins' bands the same at every k-point. None of the orders that were searched is one.", "The remaining notes are on the crystal's structure and ground state.", "Another structure of this formula, one from Alexandria in space group Cmcm, lies 27 meV per atom below the crystal."]}}